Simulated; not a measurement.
{"formula": "Pb2Ti3O8", "space_group": "C2/m", "property": "point defect", "of": {"defect": "N on O's site", "site": ["O", "4i", 0.0874, 0, 0.3974]}, "method": {"name": "r²SCAN+rVV10 supercell at one k-point, searched from several starting structures in PBEsol, relaxed in VASP, given its energies by single points in our DFT code, corrected for its size, and set against HSE06's band edges", "program": "VASP 6.6.1 for the supercells' structures, with our DFT code for their energies, our DFT code for the band edges and the permittivity, and pydefect 0.10.1 for the correction", "known_error": "Twenty-four acceptors' levels were 0.26 eV from measured ones on average, and mostly too deep; formation energies were 0.5 eV off for Schottky and Frenkel pairs, nearly all in halides, and a like calculation of neutral oxygen vacancies was 0.8 eV off. All those tests but the oxygen vacancies' had VASP's energies for the supercells, and not our DFT code's. The cells weren't relaxed again in our DFT code, which would usually change the energies only slightly."}, "notes": ["N₂ and O₂ are taken as no richer than at 1000 K and 1 bar, and all else is at 0 K.", "Only the nearest neighbours are listed, so longer bonds may be left out. In such a compound of Pb and Ti, HSE06's gap may be too wide as well as too narrow, and the levels' depths err with it. The edges' error also passes into the formation energies of charged states, and of those with a shallow or localised carrier.", "The remaining notes are on the crystal's structure and ground state.", "The gap in r²SCAN+rVV10 is typically 20 to 30% too narrow, by our tests."], "caution": "Some of these results are doubtful; see the notes after them.", "values": {"host_band_gap_eV": 2.81, "stable_charges": [1, -1], "further_charges_may_be_stable": true, "transition_levels": [{"charges": "+1/-1", "above_valence_band_eV": null, "below_conduction_band_eV": null}], "formation_energy_with_fermi_level_at_valence_band_top_eV": {"+1": null, "-1": 3.36}, "formation_energy_with_fermi_level_in_mid_gap_eV": 1.96, "growth_for_these_energies": {"favours_the_defect": "most", "chemical_potentials_from_elements_at_0_K_eV": {"N": -1.03, "O": -2.85}, "in_equilibrium_with": ["the phases into which the crystal would decompose, in its place", "N₂ gas at 1000 K and 1 bar", "elemental Pb", "solid PbTiO₃ from the Materials Project", "solid PbTi₃O₇ from the Materials Project"]}}, "structure": {"cell": {"a": 12.214, "b": 5.999, "c": 5.133, "beta": 109.71}, "sites": [["Pb", "4i", 0.2933, 0, 0.8368], ["Ti", "2a", 0, 0, 0], ["Ti", "4h", 0, 0.2591, 0.5], ["O", "4i", 0.0874, 0, 0.3974], ["O", "4i", 0.4022, 0, 0.5365], ["O", "8j", 0.0905, 0.2273, 0.8908]], "relaxed_in": "r²SCAN+rVV10", "starting_structure": "a calculated one, made by putting other elements into a structure from the Materials Project or the Crystallography Open Database and relaxing it with the learned potential PET-OMat"}, "ground_state": {"method": "r²SCAN+rVV10", "program": "our DFT code", "energy_above_hull_meV_per_atom": 39, "magnetic_order": "none"}, "notes_on_the_results": {"notes": ["Charges from +1 to −1 were calculated, in a supercell of 65 atoms whose images lie 9.7 Å apart. There, at one mean-value k-point, away from Γ, VASP relaxed eleven defect structures with PBEsol, and then, with r²SCAN+rVV10, the best at each charge that the defect held. A relaxation stops, often at its first step in the second functional, once it is predicted to gain under 4 meV more in the first or 8 meV in the second, and that gain is counted. One that runs out of steps may have up to 50 meV left. The size correction (after Kumagai and Oba) uses a static permittivity of 27 to 83 by axis. Of three sites it is on the one that is lowest at a charge of −1, by 0.04 and 0.23 eV in PBEsol. Its other charges were started only there, and on another site its levels may differ.", "Aligned by the mean electrostatic potential, HSE06's valence-band top lies 0.37 eV below r²SCAN+rVV10's, and its conduction-band bottom 0.57 eV above r²SCAN+rVV10's, whose gap is 1.87 eV with the supercell's settings. These values leave out spin–orbit coupling, which narrows the ground state's gap by 0.06 eV. Unless it is said below, a deep level stays put while those edges move, so its depth changes by that edge's shift.", "The formation energies and levels are from single points in our DFT code with r²SCAN+rVV10, at the same k-point, on the structures that VASP relaxed: the perfect cell's and the defect's at charges of +1, 0 and −1. The elements' energies are our DFT code's too, as the chemical potentials are. The structures, the spins, the orbitals that decide which states count and the trapped hole's binding are VASP's. So are r²SCAN's own gap and band edges above.", "The level (+1/−1) is where those two charges cross, but the charge 0 may be stable between them, since the search for a trapped hole found only one that has at most a quarter of its orbital on any one atom, and whose depth this method can't give. The charge of +1 may not be stable at all, since the state at a charge of 0 may lie lower.", "At a charge of −1, it has 3 Ti at 1.92 to 1.99 Å, where O had 3 Ti at 1.96 to 2.05 Å. At a charge of +1, it has 3 Ti at 1.97 to 2.22 Å and 1 Pb at 2.20 Å, where O had 3 Ti at 1.96 to 2.05 Å, and lies 0.4 Å off the site.", "These energies put the crystal 39 meV per atom above its competing phases of other formulas, so it is taken as level with them, which narrows the chemical potentials' range or fixes them.", "These further numbers aren't settled. A state at a charge of 0 isn't counted, since a carrier might trap itself more deeply. If it is counted, then by r²SCAN+rVV10's own states, at +1, 0 and −1, the metastable (0/−1) lies 0.27 eV above the valence-band top. At a charge of 0 the search for a trapped hole found one that is bound by 0.26 eV, but only 21% of it lies on its leading atom. The distortion that traps the hole costs 0.78 eV, so that its light would peak at 1.78 eV.", "With two or more holes, this defect may have a lower structure than the search found, since the atoms around it can then bond or move in more ways than were tried. So the values that this is likeliest to change aren't given, and the others are for the structures that were found."]}, "run_times": {"this_property": ["Our DFT code, r²SCAN single point, 2 runs (13 atoms): 8 s (60 k-points) and 14 s (240 k-points) on 4 vCPUs (Intel Xeon 6975P-C).", "Our DFT code, r²SCAN single point with band energies, 3 runs (13 atoms): from 10 s (60 k-points, bands at 10 k-points) to 32 s (60 k-points, bands at 116 k-points) on 4 vCPUs, summing to 56 s.", "Our DFT code, HSE06 single point (13 atoms, 60 k-points): 39 s on 16 vCPUs (AMD EPYC).", "Our DFT code, r²SCAN DFPT Γ-point phonons, permittivity and Born charges with their ground state (13 atoms, 84 k-points, further k-points of its own for the field's response): 1.9 min on 4 vCPUs (Intel Xeon Platinum 8488C).", "pydefect, finite-size charge corrections, 17 runs: 2 to 3 s each on 4 vCPUs (AMD EPYC), summing to 35 s.", "Our DFT code, r²SCAN+rVV10 single point, 4 runs (65 atoms, 1 k-point): from 17 s to 45 s (spin-polarised) on 4 vCPUs (Intel Xeon), summing to 2.0 min.", "Our DFT code, r²SCAN+rVV10 single point with band energies (13 atoms, 135 k-points, bands at 4 k-points): 10 s on 4 vCPUs (Intel Xeon).", "Its runs, timed or not, include those on the perfect crystal, and any on an element, but not those behind its hull of competing phases."]}}